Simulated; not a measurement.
{"material": "amorphous Si₉₄Zr₆ oxynitride with 93% N", "nominal_atomic_percent": {"N": 53.68, "O": 4.04, "Si": 39.74, "Zr": 2.54}, "how_its_cells_were_made": "The learned potential PET-MAD-S 1.6 cooled 6 melts of about 98 atoms (starting temperature 3700 to 4200 K) at 82 to 92 K/ps, with its pressure corrected to DFT's, to 45% of their starting temperature, and then to 300 K in a few ps. VASP, in r²SCAN+rVV10 without spin, then relaxed each glass's atoms and volume at 0 K. Springs kept the hot anions from pairing. So fast a quench leaves more disorder than a real glass has, and the composition may really crystallise or unmix.", "cell": "Number 2 of 6. One cell's values scatter about the glass's.", "atoms_in_the_cell": {"N": 52, "O": 4, "Si": 38, "Zr": 3}, "structure": {"method": "A learned potential's quench, last relaxed in r²SCAN+rVV10 by our DFT code.", "cubic_cell_side_angstrom": 10.235, "positions_angstrom": {"N": [[2.61, 6.81, 9.57], [2.49, 4.24, 3.85], [6.75, 1.65, 4.38], [9.16, 4.54, 7.98], [0.98, 6.69, 4.85], [5.13, 5.66, 9.84], [4.43, 7.2, 4.71], [5.84, 8.05, 7.26], [0.01, 6.0, 0.08], [7.18, 4.58, 4.1], [2.43, 10.1, 1.11], [1.47, 7.62, 2.06], [10.21, 1.1, 0.44], [6.2, 0.49, 7.51], [2.56, 2.47, 1.66], [2.47, 1.56, 8.98], [6.41, 8.89, 10.01], [4.87, 2.5, 0.16], [3.43, 5.51, 7.1], [5.43, 5.93, 2.43], [4.4, 8.37, 2.07], [7.12, 2.96, 9.0], [7.01, 7.65, 3.8], [6.41, 5.32, 7.27], [4.89, 3.17, 2.9], [9.98, 0.89, 7.78], [4.82, 9.83, 5.36], [0.74, 6.41, 7.55], [5.16, 0.61, 1.99], [7.87, 10.02, 2.57], [6.9, 4.26, 1.29], [7.65, 6.69, 0.82], [9.33, 3.48, 5.24], [8.31, 7.16, 8.5], [2.95, 8.0, 6.89], [0.13, 8.77, 6.53], [9.82, 8.74, 3.68], [7.21, 2.9, 6.6], [0.05, 0.85, 5.11], [8.46, 6.67, 5.88], [4.69, 2.98, 7.7], [2.34, 0.33, 6.59], [9.28, 6.16, 3.15], [8.92, 9.37, 10.16], [2.31, 9.51, 3.92], [4.28, 9.68, 9.5], [1.27, 3.05, 6.69], [3.06, 1.87, 4.61], [2.56, 5.32, 1.3], [7.5, 1.75, 1.26], [1.38, 9.35, 8.9], [7.92, 9.73, 5.54]], "O": [[0.39, 3.8, 2.33], [4.64, 4.23, 5.34], [2.9, 4.13, 9.31], [0.67, 1.08, 2.85]], "Si": [[0.65, 10.04, 3.95], [5.68, 9.34, 8.49], [0.35, 7.25, 3.36], [10.15, 10.23, 9.3], [9.71, 6.07, 8.68], [3.54, 5.43, 10.1], [1.39, 1.23, 1.38], [3.85, 3.25, 4.27], [2.02, 4.04, 2.19], [4.55, 8.22, 6.08], [2.72, 8.86, 2.33], [6.58, 2.86, 0.32], [4.82, 4.57, 6.99], [3.23, 0.3, 5.09], [6.17, 5.86, 0.83], [8.13, 8.99, 3.91], [7.95, 6.2, 4.27], [1.49, 1.56, 7.48], [9.48, 10.22, 6.31], [6.4, 0.32, 5.7], [6.2, 2.15, 7.77], [4.26, 2.07, 1.7], [5.1, 9.43, 0.84], [8.66, 0.43, 1.1], [7.62, 3.11, 4.98], [7.51, 4.11, 7.8], [6.7, 1.05, 2.68], [6.04, 4.42, 2.83], [10.18, 7.12, 6.14], [3.72, 2.77, 9.11], [1.54, 6.56, 0.67], [7.19, 6.89, 7.19], [5.33, 7.4, 3.26], [7.88, 8.0, 10.0], [2.69, 10.17, 9.63], [1.68, 9.13, 7.2], [9.97, 3.67, 6.78], [2.46, 6.64, 7.9]], "Zr": [[0.86, 2.66, 4.41], [8.98, 5.1, 1.5], [2.87, 5.91, 5.12]]}}, "density": {"method": "The volume that VASP's r²SCAN+rVV10 gave after the learned potential's quench.", "known_error": "It was 4% from the measured density (root mean square) in 45 oxide glasses and dense films.", "g_per_cm3": 3.3}, "thermal_conductivity": {"method": "Calculated by the harmonic theory of Allen and Feldman, in r²SCAN+rVV10 without spin, by our plane-wave PAW DFT code. That relaxed the cell's atoms again at its volume, to 0.003 eV/Å, and found its force constants by perturbation theory, at 500 eV and Γ. They were interpolated to 4×4×4 wavevectors, with the long-ranged forces of the Born charges. A mode's diffusivity sums its couplings to the others by the heat flux, and we gave that sum's delta function a Gaussian's standard deviation of 1.9 meV, which is four spacings of the lower half of the modes. The modes have Bose–Einstein statistics, and the structure is frozen at every temperature. Anharmonicity, the long free paths of sound waves, any electrons' heat and a film's interfaces are left out.", "known_error": "It usually reads low, and it failed its check on films. For about 55 bulk oxide glasses at room temperature, it gave a median 0.8 of the measured value, and 0.65 to 1.1 for eight in ten. About a quarter of those were measured as diffusivities, which we multiplied by our own heat capacities. For 19 oxide and nitride films the median was 0.8 too, but that range was 0.5 to 1.6, and it predicted the changes between one laboratory's films no better than assuming none. In–Zn and In–Ga–Zn oxides read 0.45 to 0.75, and no oxide of Hf or Zr could be checked. Other temperatures are nearly unchecked, and the cold values can be much lower still, as Si₃N₄'s was at 100 K.", "cautions": ["Some of these results are doubtful; see the notes after them."], "at_300_k_w_per_m_k": 1.35, "along_x_y_and_z_at_300_k_w_per_m_k": [1.39, 1.2, 1.46], "by_temperature_w_per_m_k": {"100 K": 0.469, "150 K": 0.78, "200 K": 1.03, "250 K": 1.21, "300 K": 1.35, "400 K": 1.54, "500 K": 1.66, "600 K": 1.73}, "notes_on_the_results": {"cautions": ["In this cell, halving or doubling the Gaussian changes the value at 100 K by 20%."]}}, "dielectric_response": {"method": "Perturbation theory in r²SCAN+rVV10 by our DFT code, on a shifted 2×2×2 mesh, with the ions' part from the harmonic modes at Γ. One soft mode can dominate that part in a cell.", "known_error": "These weren't themselves checked against measurements. In 356 oxide cells both constants were a median 2% above those of a method in VASP, whose static constant erred by about 25% against measured oxides. That one was 1.6 to 1.8 times too high for five of nine films with much La or Zr, and only 0.4 to 0.6 of the four highest measured constants, those of Nb₂O₅, SrTa₂O₆, LaLuO₃ and a bismuth borate.", "electronic_dielectric_constant": 4.35, "static_dielectric_constant": 9.19, "mean_born_charges_e": {"N": -2.52, "O": -2.18, "Si": 3.32, "Zr": 4.58}}, "run_times": ["r²SCAN+rVV10 relaxation, perturbation theory with a field and Allen–Feldman sums in our DFT code (97 atoms): 328 s on 16 vCPUs (AMD EPYC)."]}